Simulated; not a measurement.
{"formula": "MnIn2GeO6", "space_group": "R3", "property": "effective masses", "method": {"name": "r²SCAN+U without spin–orbit coupling or phonons, as the bare bands' conductivity masses, averaged over each edge's carriers at 300 K", "program": "The DFT code and BoltzTraP2 26.3.1"}, "notes": ["A carrier's mass is the harmonic mean over directions.", "The distance to the next band is the least at one k-point, among the states within 0.1 eV of the edge.", "The masses are averaged over magnetic domains.", "Spin–orbit coupling on its heavy atoms can change the masses markedly.", "The moments are held in their order, which a real crystal may have lost at 300 K. Another order, even of nearly the same energy, can halve or double a heavy mass.", "These masses can depend strongly on the U, and with the same U two codes differed by a quarter in one of our tests. Real carriers in such a crystal may hop as small polarons, which are left out.", "The remaining notes are on the crystal's structure and ground state.", "In our tests on oxides of divalent Mn or Ni, the gap in r²SCAN with a U was mostly too narrow, by up to 1.8 eV.", "r²SCAN+U can choose the wrong magnetic order, or give one to a crystal that really has none."], "caution": "Some of these results are doubtful; see the notes after them.", "structure": {"cell": {"a": 5.315, "c": 14.107}, "sites": [["Mn", "3a", 0, 0, 0], ["In", "3a", 0, 0, 0.2184], ["In", "3a", 0, 0, 0.7261], ["Ge", "3a", 0, 0, 0.5157], ["O", "9b", 0.0096, 0.7248, 0.6057], ["O", "9b", 0.0446, 0.3425, 0.1154]], "relaxed_in": "r²SCAN+U (U = 1.7 eV on Mn)", "starting_structure": "a calculated one from the Alexandria database"}, "values": {"electron_mass_mₑ": 0.25, "electron_masses_by_direction_mₑ": {"in the ab plane": 0.25, "along c": 0.26}, "electron_density_of_states_mass_mₑ": 0.25, "effective_density_of_conduction_states_at_300_K_per_cm3": 3.1e+18, "distance_to_the_next_conduction_band_of_its_spin_eV": 3.19, "hole_mass_mₑ": 5.3, "hole_masses_by_direction_mₑ": {"in the ab plane": 5.2, "along c": 5.5}, "hole_density_of_states_mass_mₑ": 6.7, "effective_density_of_valence_states_at_300_K_per_cm3": 4.4e+20, "distance_to_the_next_valence_band_of_its_spin_eV": 0.06}, "ground_state": {"method": "r²SCAN+U", "program": "dft", "energy_above_hull_meV_per_atom": 37, "magnetic_order": "antiferromagnetic"}, "notes_on_the_results": {"notes": ["The gap of these bands, 1.13 eV, is well under HSE06's, 2.03, so a light band's mass is probably too light.", "The magnetic cell is twice as large as the crystal's primitive cell. That folds the bands, so the next band can be the same one, brought from another wavevector."], "on_the_method": {"known_error": "We have no test on magnets or on bands as narrow as its holes', whose masses depend strongly on the functional and the U, and whose real carriers often hop as small polarons."}}, "run_times": {"this_property": ["r²SCAN+U single point with band energies, 5 runs (20 atoms, 216 k-points, spin-polarised): from 64 s (bands at 160 k-points) to 2.2 min (bands at 320 k-points) on 16 vCPUs (AMD EPYC), summing to 7.5 min.", "BoltzTraP2, band interpolation and Boltzmann transport (20 atoms, 6 bands, 552 irreducible k-points): 10 s on 4 vCPUs (AMD EPYC).", "Together these used 2.0 vCPU-hours."]}}